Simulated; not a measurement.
{"formula": "HfZr2IrAu2Al3", "space_group": "Amm2", "property": "surface energy and work function", "of": {"face": "(0 1 1)", "terminations": ["Zr, with Au at 0.43 Å beneath it as cut", "Hf, with Au at 0.42 Å beneath it as cut"]}, "method": {"name": "r²SCAN on a slab", "program": "dft", "known_error": "In our r²SCAN tests, work functions were 0.2 eV too low on average and up to 0.7 (37 faces of 16 crystals), and five elements' mean surface energies within 21% of measurement; compounds' are untested."}, "notes": ["The surface stress is rough: in our test on one face of a metal, it went from 0.8 to 1.9 N/m with the mesh and the thickness.", "The cut breaks 10.8 Hf–Zr (3.52 to 3.55 Å), 7.2 Au–Al (2.61 to 2.62 Å), 7.2 Hf–Al (3.16 Å), 7.2 Hf–Au (2.88 Å), 7.2 Zr–Al (3.13 Å), 7.2 Zr–Au (2.91 Å) and 3.6 Zr–Zr (3.55 Å) bonds per nm², for the two new faces together.", "The slab's two sides differ, so its energy and stress are their means, and any pair of numbers is in the order of the terminations.", "The slab is bare and stoichiometric. A learned potential (PET-OMat) chose its cut and starting positions, from which r²SCAN relaxed it, with its middle held. A reconstruction may have been missed, and no other thickness was tried.", "The values leave out spin–orbit coupling."], "structure": {"cell": {"a": 4.117, "b": 11.634, "c": 6.768}, "sites": [["Hf", "2a", 0, 0, 0], ["Zr", "4d", 0, 0.2045, 0.3894], ["Ir", "2a", 0, 0, 0.5978], ["Au", "4e", 0.5, 0.1648, 0.093], ["Al", "2b", 0.5, 0, 0.3549], ["Al", "4e", 0.5, 0.1205, 0.7135]], "relaxed_in": "r²SCAN", "starting_structure": "a calculated one from the Open Quantum Materials Database", "slab": {"atoms": 27, "thickness_A": 17.6, "surface_cell": {"a": 4.12, "b": 6.73, "gamma": 90.0}}}, "values": {"mean_surface_energy_J_per_m2": 1.95, "work_function_eV": [3.49, 3.68], "mean_tensile_surface_stress_averaged_over_directions_N_per_m": 0.9, "outer_atoms_move_out_from_slab_middle_A": [{"Zr": -0.18}, {"Hf": -0.2}]}, "ground_state": {"method": "r²SCAN", "program": "dft", "energy_above_hull_meV_per_atom": 0, "magnetic_order": "none"}, "notes_on_the_results": {"notes": ["Another cut of this face gives 1.93 J/m², as the mean of its two sides."]}, "run_times": {"this_property": ["The learned potential PET-OMat, first guess at the structure, which DFT may not use (9 atoms): 8 s on 4 vCPUs (Intel Xeon).", "The learned potential PET-OMat, screening and relaxations of candidate slabs, 4 runs (at most 112 atoms): from 21 s (1 face) to 3.4 min (12 faces) on 16 vCPUs, summing to 5.3 min.", "r²SCAN relaxation in a fixed cell, 4 runs (27 atoms, cell with vacuum): from 77 s (36 k-points, 6 steps) to 2.2 min (54 k-points, 5 steps) on 16 vCPUs (Intel Xeon), summing to 6.3 min.", "r²SCAN single point, 7 runs: from 51 s (9 atoms, 1,344 k-points) to 2.2 min (27 atoms, 126 k-points, cell with vacuum) on 16 vCPUs (Intel Xeon), summing to 8.6 min.", "Together these used 5.4 vCPU-hours.", "These runs were for 4 cuts of its faces together."]}}